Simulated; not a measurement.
{"formula": "C18H16FNO2", "space_group": "P2_1", "property": "spin–orbit splittings at the band edges", "method": {"name": "r²SCAN with spin–orbit coupling", "program": "dft", "known_error": "In our tests on 11 semiconductors with no atom heavier than tellurium, r²SCAN's split-off energies were typically 5% under the measured ones (in Carrier and Wei, arXiv:cond-mat/0403409), while its gaps are usually too narrow, and its spin splittings have had only one test against measurement (Sakano et al., arXiv:1205.3005)."}, "notes": ["The bands, and so the gap, were made self-consistent with spin–orbit coupling, with no atom moved.", "Coordinates of k are in the reciprocal axes of the conventional cell.", "The remaining notes are on the crystal's structure and ground state.", "In a crystal of molecules, the gap in r²SCAN+rVV10 was typically 35 to 45% narrower than by G₀W₀ in our tests."], "values": {"r²SCAN_gap_without_the_coupling_eV": 3.18, "r²SCAN_gap_with_the_coupling_eV": 3.19, "valence_top_at": "near k = (0.5, 0.17, 0)", "conduction_bottom_at": "near k = (0.5, 0.42, 0)", "valence_spin_splitting_meV": 0, "conduction_spin_splitting_meV": 0}, "structure": {"cell": {"a": 9.883, "b": 6.167, "c": 12.207, "beta": 105.52}, "sites": [["C", "2a", 0.0223, 0, 0.2126], ["C", "2a", 0.0286, 0.4165, 0.1239], ["C", "2a", 0.094, 0.7893, 0.9153], ["C", "2a", 0.0978, 0.5775, 0.8683], ["C", "2a", 0.1424, 0.1242, 0.2464], ["C", "2a", 0.1439, 0.3365, 0.2029], ["C", "2a", 0.1581, 0.145, 0.6075], ["C", "2a", 0.1662, 0.9602, 0.6728], ["C", "2a", 0.2122, 0.8638, 1], ["C", "2a", 0.2207, 0.45, 0.9066], ["C", "2a", 0.2553, 0.4618, 0.5266], ["C", "2a", 0.2749, 0.2639, 0.6003], ["C", "2a", 0.2722, 0.026, 0.3237], ["C", "2a", 0.2983, 0.8881, 0.7338], ["C", "2a", 0.3289, 0.7347, 0.0369], ["C", "2a", 0.3335, 0.5268, 0.9895], ["C", "2a", 0.4058, 0.1897, 0.6637], ["C", "2a", 0.4177, 0.0022, 0.7288], ["H", "2a", 0.0226, 0.838, 0.2473], ["H", "2a", 0.0309, 0.5782, 0.0894], ["H", "2a", 0.0712, 0.8743, 0.6746], ["H", "2a", 0.1669, 0.4406, 0.4518], ["H", "2a", 0.2085, 0.0238, 0.0362], ["H", "2a", 0.2236, 0.2903, 0.8697], ["H", "2a", 0.2374, 0.4351, 0.2312], ["H", "2a", 0.2318, 0.6044, 0.5712], ["H", "2a", 0.3075, 0.7421, 0.7847], ["H", "2a", 0.3546, 0.6512, 0.4345], ["H", "2a", 0.3951, 0.3847, 0.4346], ["H", "2a", 0.4183, 0.7923, 0.103], ["H", "2a", 0.427, 0.4278, 0.019], ["H", "2a", 0.4712, 0.5432, 0.5508], ["H", "2a", 0.5002, 0.2785, 0.6624], ["H", "2a", 0.4794, 0.4437, 0.2254], ["O", "2a", 0.2668, 0.8295, 0.3482], ["O", "2a", 0.3805, 0.1451, 0.3565], ["N", "2a", 0.3798, 0.5119, 0.4858], ["F", "2a", 0.0303, 0.2154, 0.5472]], "relaxed_in": "r²SCAN+rVV10", "starting_structure": "a measured one from the Crystallography Open Database"}, "ground_state": {"method": "r²SCAN+rVV10", "program": "dft", "energy_above_hull_meV_per_atom": 179, "magnetic_order": "none"}, "notes_on_the_results": {"notes": ["Without the coupling, neither edge is a threefold level that lies clear of the other bands, so no split-off energy is given.", "Spins at the valence edge: the band's two branches lie within 1 meV of each other. The edge lies 0.170 Å⁻¹ from the zone-boundary point k = (0.5, 0, 0), where time reversal makes them meet, and 1.4 meV higher than the band there. That is more than the splitting, so the edge has been moved by something else, and no linear coefficient describes it.", "Spins at the conduction edge: the band's two branches lie within 1 meV of each other. The edge lies 0.085 Å⁻¹ from the zone-boundary point k = (0.5, 0.5, 0), where time reversal makes them meet, and 12 meV lower than the band there. That is more than the splitting, so the edge has been moved by something else, and no linear coefficient describes it."]}, "run_times": {"this_property": ["r²SCAN single point, 2 runs (76 atoms): 27 s (18 k-points) and 38 s (60 k-points) on 16 vCPUs (Intel Xeon).", "r²SCAN single point with band energies, 3 runs (76 atoms, 18 k-points): from 43 s (bands at 17 k-points) to 75 s (bands at 57 k-points) on 16 vCPUs (Intel Xeon), summing to 3.0 min.", "r²SCAN+SOC single point with band energies (76 atoms, 18 k-points, with a search for the band edges over many further k-points): 5.6 min on 16 vCPUs (Intel Xeon).", "Together these used 2.6 vCPU-hours."]}}